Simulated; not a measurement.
{"step": "Ge• + H₂ → Ge–H + H", "site": "a dangling bond on Ge, backed by three Ge", "place": "0.6 Å into the Ge from interface 2, the lower (001) face of Ge under Al₂O₃", "stack": "Al₂O₃ on Ge(001)", "series": ["a molecule that passivates one dangling bond and frees an H atom (at H116, a dangling bond on Ge, backed by three Ge) in a stack of Al₂O₃ on Ge(001), by the molecule", "the step X• + H₂ → X–H + H (X is the site's own atom), at the dangling bonds in a stack of Al₂O₃ on Ge(001)"], "model": "The clean cell has 242 atoms and is 11.4 × 11.4 Å in the plane. It repeats 17 Å of Ge and 13 Å of amorphous Al₂O₃, with no vacuum. The cell is a periodic stack of 17 Å of Ge(001), at its own r²SCAN lattice in the plane, and 13 Å of amorphous Al₂O₃, of about 3.1 g/cm³. The channel's two faces have 25 Ge–O and 4 Ge–H bonds, and 2 Ge–Ge between their own atoms. The film has just enough oxygen to close every shell. The learned potentials NEP89 and PET-MAD melted the film and cooled it over about 140 ps, with restraints that kept the faces' chosen bonds, the layers and a small dipole, and kept it from crystallising. It was chosen from several such quenches for a clean gap and a weak field in the channel, in r²SCAN. r²SCAN made and undid 12 defects in it, to let it settle, and relaxed its atoms and its period. A real interface has many local structures, and this is only one model. ", "method": "Plane-wave PAW DFT in our DFT code, with waves that fade out about a cutoff of 510 eV and end at 561, the one k-point (¼, ¼, ¼) and 0.01 eV of Gaussian smearing. A model of springs sketched routes for this step, with its possible partners and the sides from which they meet. A learned potential followed those, and proposed 2 routes. The meta-GGA r²SCAN took a single point at each one's top, and relaxed the ends of each, with all atoms free in a fixed lattice. It ran a climbing-image nudged elastic band of five inner images on 1 of them. That path dipped under an end, so it was run again from the dip. The screened hybrid HSE06 then relaxed that route's ends and band again. The values in the double range-separated hybrid HISS and the long-range corrected hybrid LC-ωPBE are single points on HSE06's structures. The values in r²SCAN+rVV10 and the GGA RPBE are single points on r²SCAN's structures. The periodic images of each stage's fitted dipole are removed by this study's own model of layered dielectrics. Every functional's start, top and end were solved with a search for lower electronic states. This is one step at one site of one model, and another mechanism can be lower. The energies have no vibrations, tunnelling or temperature.", "known_errors": "Against 10 measured activation energies of H₂'s reaction with dangling bonds and of the H's loss, with zero-point terms, HSE06 was 0.35 eV off on average (16% of their size). That missed our marks, but beat predicting no change between like cases. The others' mean misses were: HISS 0.36 eV (17%), r²SCAN 0.39 eV (18%). At the Si and Ge of a channel, its barriers counted from H₂ in the gas were on average 0.33 eV too low (21%), and its energies to free an H atom 0.48 eV too high (18%). Some of the measured barriers count from H₂ dissolved in the oxide, which could move that first error by 0.1 eV (6%) either way. Those are all in Si, SiGe, SiC or SiO₂, and no other material's, passivant's or step's energy was checked. In 162 cases drawn at random, a wider search from another seed found a top over 0.1 eV lower in r²SCAN for 11, by up to 1.05 eV (65% of its barrier). In 124 cases, VASP's r²SCAN barrier on the same structures differed by 0.01 eV on average (0.9%). A site alone was relaxed once from the clean stack's structure, with no search for lower forms. ", "notes": ["In HSE06 and r²SCAN the H that is given off ends bonded to Ge7, and not as a free atom.", "In HSE06 and r²SCAN the program warned that an end may lie above its minimum, which would make the barrier from it too low.", "In HSE06, HISS, LC-ωPBE, r²SCAN, r²SCAN+rVV10 and RPBE the end has a hole in the stack's own bands, or on atoms further from the site. Its energy then may depend on this thin cell, so no barrier or reaction energy uses it."], "conventions": "The reaction energy is the end's less the start's. Each is this route's own local minimum, with the reactants or the products side by side, and their lowest form can lie well under it. Atoms keep their numbers in the clean stack, but for added ones and the site's own H, which follow those, and z runs across the layers. Each near atom is given in one periodic image, so a bond may cross the cell's edge. An IAO charge is an atom's charge in our DFT code's intrinsic atomic orbitals.", "bonds_in_HSE06": {"broken": ["Ge7–O109", "H243–H244"], "formed": ["Ge6–H243", "Ge7–H244"]}, "barrier_eV": {"HSE06": 1.42, "HISS": 1.37, "LC-ωPBE": 1.27, "r²SCAN": 1.4, "r²SCAN+rVV10": 1.39, "RPBE": 1.59}, "eV over the neutral dangling bond alone and H₂ in the gas": {"start": {"HSE06": 0.23, "HISS": 0.17, "LC-ωPBE": 0.16, "r²SCAN": 0.17, "r²SCAN+rVV10": 0.07, "RPBE": 0.54}, "top": {"HSE06": 1.65, "HISS": 1.54, "LC-ωPBE": 1.43, "r²SCAN": 1.58, "r²SCAN+rVV10": 1.46, "RPBE": 2.12}}, "eV over the neutral passivated site alone and a free H atom": {"start": {"HSE06": -1.32, "HISS": -1.26, "LC-ωPBE": -1.11, "r²SCAN": -1.49, "r²SCAN+rVV10": -1.56, "RPBE": -1.37}, "top": {"HSE06": 0.1, "HISS": 0.12, "LC-ωPBE": 0.16, "r²SCAN": -0.09, "r²SCAN+rVV10": -0.17, "RPBE": 0.22}}, "reaction_energy_between_the_separated_parts_eV": {"HSE06": 1.55, "HISS": 1.43, "LC-ωPBE": 1.28, "r²SCAN": 1.66, "r²SCAN+rVV10": 1.63, "RPBE": 1.91}, "agreement_of_the_functionals": {"spread_of_the_barrier": "0.32 eV, or 23% of HSE06's barrier"}, "paths": {"HSE06": {"distance_along_it_angstrom": [0.0, 2.38, 4.08, 5.64, 7.17, 8.54, 9.38], "uncorrected_energy_eV": [0.0, -0.01, 1.42, 0.8, 0.8, 0.64, 0.12], "lengths_angstrom": {"Ge6–H243": [2.8, 2.98, 1.54, 1.52, 1.52, 1.52, 1.52], "Ge7–O109": [1.83, 1.83, 1.83, 1.82, 1.83, 1.89, 2.32], "Ge7–H244": [3.2, 3.03, 3.33, 2.84, 3.07, 2.53, 1.61], "H243–H244": [0.75, 0.75, 1.57, 2.53, 3.57, 4.51, 4.54]}}, "r²SCAN": {"distance_along_it_angstrom": [0.0, 1.64, 2.87, 4.7, 6.55, 7.68, 9.16], "uncorrected_energy_eV": [0.0, 0.04, -0.03, 1.4, 1.12, 1.05, -0.04], "lengths_angstrom": {"Ge6–H243": [2.79, 2.88, 3.04, 1.54, 1.51, 1.52, 1.52], "Ge7–O109": [1.84, 1.84, 1.84, 1.84, 1.84, 1.86, 2.35], "Ge7–H244": [3.22, 2.93, 3.15, 3.31, 3.06, 2.01, 1.6], "H243–H244": [0.75, 0.74, 0.74, 1.66, 3.14, 3.35, 4.52]}}}, "hydrogen's_vibrations_in_r²SCAN": {"moving_atoms_with_all_others_held": ["H243", "H244"], "harmonic_modes_per_cm": {"start": [246, 361, 405, 454, 534, 4301], "top": ["500i", 189, 334, 528, 573, 1964], "end": [530, 647, 674, 819, 1742, 2139], "H₂ in the gas": [4437]}, "zero_point_energy_to_add_eV": {"barrier": {"H": -0.168, "D": -0.119}, "top_over_H₂_in_the_gas": {"H": -0.05, "D": -0.04}, "reverse_barrier": {"H": -0.184, "D": -0.13}, "reaction_energy": {"H": 0.016, "D": 0.011}}}, "rates": {"about": "Estimates as (kT/h) exp(−barrier/kT), with any zero-point term above, and with no entropy or tunnelling. They are for atoms that already lie as at that end, so the supply of a reactant isn't in them. A barrier under 0.15 eV has none, nor has a path with no top between its ends, or an end that is held or that lies over a dip. The isotope ratio is from the harmonic partition functions of the modes above. An error of 0.1 eV is a factor of 18 at 125 °C, and of 6 at 400 °C.", "forward at 125 °C": {"log10_per_second": {"HSE06": -2.9, "HISS": -2.3, "LC-ωPBE": -1.0, "r²SCAN": -2.7, "r²SCAN+rVV10": -2.5, "RPBE": -5.1}, "spread_in_decades": 4.1, "rate_over_that_with_D_for_every_moving_H": 5.0}, "forward at 400 °C": {"log10_per_second": {"HSE06": 3.8, "HISS": 4.1, "LC-ωPBE": 4.9, "r²SCAN": 3.9, "r²SCAN+rVV10": 4.0, "RPBE": 2.5}, "spread_in_decades": 2.4, "rate_over_that_with_D_for_every_moving_H": 2.9}}, "electrons_in_HSE06": {"gap of Ge, eV": 0.67, "start": {"iao_charges": {"H243": 0.07, "H244": -0.04, "Ge6": 0.12}, "hirshfeld_spins": {"Ge6": 0.46}, "localised orbitals over the valence edge of Ge": [{"eV": -0.5, "spin": "up", "filling": 1.0, "largest_shares": {"Ge6": 0.3, "Ge16": 0.06, "Ge9": 0.06}}, {"eV": 0.64, "spin": "down", "filling": 0.0, "largest_shares": {"Ge6": 0.25, "Ge9": 0.05, "Ge16": 0.05, "Ge3": 0.05}}]}, "top": {"iao_charges": {"H243": 0.01, "H244": 0.03, "Ge6": 0.12}, "hirshfeld_spins": {"H244": 0.65}}, "end": {"iao_charges": {"H243": 0.03, "H244": -0.17, "Ge6": 0.12}, "hirshfeld_spins": {"Ge14": 0.04, "Ge13": 0.03, "Ge8": 0.03, "Ge5": 0.03}}}, "ends_in_HSE06": {"start": [{"atom": "H243", "bonds_angstrom": {"H244": 0.748}}, {"atom": "H244", "bonds_angstrom": {"H243": 0.748}}, {"atom": "Ge6", "bonds_angstrom": {"Ge9": 2.435, "Ge16": 2.456, "Ge3": 2.485}, "bond_angles_degrees": [101.1, 102.7, 109.1]}], "end": [{"atom": "H243", "bonds_angstrom": {"Ge6": 1.517}}, {"atom": "H244", "bonds_angstrom": {"Ge7": 1.605}}, {"atom": "Ge6", "bonds_angstrom": {"H243": 1.517, "Ge16": 2.417, "Ge9": 2.433, "Ge3": 2.478}, "bond_angles_degrees": [100.3, 103.4, 108.1, 110.9, 115.8, 117.5]}]}, "near_atoms_in_HSE06_angstrom": {"start": {"H244": [1.21, 1.45, -0.46], "H243": [0.92, 0.85, -0.79], "O219": [1.11, -1.07, -1.97], "O115": [0.27, -2.52, 0.41], "O117": [-1.35, 2.38, -0.11], "Ge6": [2.36, 0.13, 1.51], "O112": [-3.06, 0.08, -0.11], "Ge16": [0.54, 1.12, 2.83], "Ge7": [-0.85, 2.75, 1.61], "Al239": [-2.94, 1.71, -0.73], "O124": [-1.16, -0.42, -3.35], "O138": [-0.29, 2.52, -2.62], "Al148": [-0.35, 3.54, -1.09], "Al143": [0.62, -0.73, -3.64], "Al197": [2.92, -1.28, -2.05], "O137": [3.75, -0.02, -1.11], "Ge13": [-2.36, -1.76, 2.72], "O109": [0.21, 4.05, 0.88], "Ge2": [-3.93, -0.45, 1.29], "O139": [1.37, 3.8, -1.38], "Ge21": [-0.97, -0.29, 4.15], "O230": [2.7, 1.87, -2.88], "Ge9": [3.38, -1.68, 2.79], "Al141": [1.39, 3.14, -3.09], "Ge3": [4.13, 1.87, 1.63], "Al158": [4.16, 1.73, -1.73], "O181": [-4.1, 2.66, 0.05], "O113": [4.57, 2.21, -0.03], "Ge15": [-2.45, 4.1, 2.81], "Ge12": [-5.21, 1.07, 2.76], "Ge20": [-3.83, 2.57, 4.15]}, "top, those over 0.1 Å from the start": {"H244": [0.0, 0.0, 0.0], "H243": [1.56, -0.05, 0.21], "Ge6": [2.29, 0.21, 1.55]}, "end, those over 0.1 Å from the start": {"H244": [-2.29, 1.17, 1.93], "H243": [1.69, -0.11, 0.17], "O117": [-1.35, 2.25, -0.17], "Ge6": [2.27, 0.19, 1.54], "O112": [-3.24, 0.02, -0.29], "Ge7": [-1.23, 2.34, 1.65], "Al148": [-0.32, 3.54, -0.96], "O109": [0.1, 4.05, 0.83]}}, "run_times": ["r²SCAN relaxation in our DFT code (242 atoms): 102 s on 16 vCPUs (AMD EPYC).", "r²SCAN single point with a search for lower states in our DFT code, 5 runs (241 to 243 atoms): 150 to 990 s each on 16 vCPUs (AMD EPYC, Intel Xeon, Intel Xeon 6975P-C).", "sketches of the reaction's routes from a model of springs: 4 s on 2 vCPUs (Intel Xeon).", "searches for saddles and their ends with a learned potential, and not DFT (243 atoms): 20 s on one shared H100.", "r²SCAN single point in our DFT code, 2 runs (243 atoms): 108 to 270 s each on 16 vCPUs (AMD EPYC, Intel Xeon).", "r²SCAN relaxation of a reaction's end in our DFT code, 7 runs (241 to 243 atoms): 277 to 558 s each on 16 vCPUs (AMD EPYC, Intel Xeon).", "r²SCAN elastic band in our DFT code, 2 runs (243 atoms): 2,120 to 6,187 s each on 32 vCPUs (AMD EPYC, Intel Xeon).", "HSE06 relaxation in our DFT code (242 atoms): 231 s on 32 vCPUs (AMD EPYC).", "HSE06 single point with a search for lower states in our DFT code, 5 runs (241 to 243 atoms): 51 to 56 s each on one H100.", "HSE06 relaxation of a reaction's end in our DFT code, 3 runs (241 to 243 atoms): 27 to 34 s each on one H100.", "HSE06 elastic band in our DFT code (243 atoms): 18,308 s on 60 vCPUs (Intel Xeon).", "HISS single point with a search for lower states in our DFT code, 4 runs (241 to 243 atoms): 67 to 76 s each on one H100.", "HISS single point with a search for lower states in our DFT code (242 atoms): 83 s on one H200.", "RPBE single point with a search for lower states in our DFT code, 5 runs (241 to 243 atoms): 232 to 569 s each on 16 vCPUs (AMD EPYC, Intel Xeon, Intel Xeon 6975P-C).", "r²SCAN+rVV10 single point with a search for lower states in our DFT code, 4 runs (242 to 243 atoms): 265 to 1,054 s each on 16 vCPUs (Intel Xeon, Intel Xeon 6975P-C).", "r²SCAN+rVV10 single point with a search for lower states in our DFT code (241 atoms): 16 s on one H100.", "LC-ωPBE single point with a search for lower states in our DFT code, 4 runs (241 to 243 atoms): 108 to 190 s each on one H100.", "LC-ωPBE single point with a search for lower states in our DFT code (242 atoms): 7,113 s on 32 vCPUs (Intel Xeon).", "r²SCAN displacements of hydrogen in our DFT code, 3 runs (243 atoms): 889 to 1,388 s each on 16 vCPUs (AMD EPYC, Intel Xeon)."]}